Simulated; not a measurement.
{"material": "TiN(001) on CdF₂(111) (fluorite structure)", "family": "metal films on oxides and halides", "design": {"metal": "TiN(001)", "substrate": "CdF2(111)"}, "interface": "TiN(001) on CdF₂(111) (fluorite structure)", "metal_structure": "rock salt", "model": "A clean film on a clean face, at 0 K. It is strained to a common cell with at least six of its atoms to a layer, and never to a smaller one or a multiple of that, even where the two lattices match, so it usually meets the face at many different sites. The work of adhesion is the work to part them, or twice the metal's surface energy if that is less. The contact angle follows from it by the Young–Dupré equation.", "method": "r²SCAN+rVV10 with PAW at 450 eV, in the DFT code. The learned potential PET-MAD searched for the face's reconstruction and the film's placing, and DFT relaxed the lowest that it found, with the ceramic's lower half held and the film's outer layers rigid. There is no dipole correction. Each material's crystal and surface energy, and an insulator's band edges, were calculated once beforehand, and aren't among this design's timed runs.", "check_against_measurements": {"summary": "The work of adhesion was compared with published wetting, mostly read at second hand (Harding 1970, Ogino 1973, Li 1992, Gladkikh 2015, and others). Nearly all is of liquid drops, whose works were divided by 0.78, the median ratio of the liquids' measured tensions to the calculated surface energies. On 46 pairs, changes were 0.73 J/m² off, against 0.84 for predicting none, but changes of substrate alone were no better than predicting none, and Fe, Co and Ni on silica came out about 1 J/m² too low. So the least change is supported only for a change of metal. A single contact angle, fitted to all pairs, does better, at 0.60. Pairs that reacted in the laboratory were left out, though some are allowed here, such as Ti on MgO. The angle was not scored, and the height and the barrier are unchecked. Three pairs that were found later, on Y₂O₃ and BaTiO₃, were missed by 0.4 to 0.6 J/m², and leave those figures nearly as they are. Only 16 of the listed crystals were compared, so the rest are unchecked, as are films of Sb, Bi and compounds.", "properties": {"work of adhesion": {"bar": "missed, with an error in a change of 0.73 J/m² where at most 0.45 was allowed, and 73% of signs right where 80% were needed", "least_change_taken_as_resolved": "0.8 J/m²"}}, "failed": {"a work of adhesion's change between two substrates": "an error in a change of 0.68 J/m², against a bar of 0.45 and 0.60 for predicting no change"}}, "known_limit": "The work to part is the strained film's, while the metal's surface energy is the unstrained one. The contact angle, the cap on the work of adhesion and any interface energy therefore mix the two, and may be biased where the strain changes the film's area by over 5%, as it does in this cell. The size of that bias wasn't calculated.", "warnings": ["A barrier below about 1 eV may be no barrier at all, since r²SCAN's Fermi level stops near its own conduction edge, which lies up to 0.8 eV below HSE06's.", "The film is perfectly ordered, and none of its elements is let gather at a face. Its contact angle is only formal."], "work_of_adhesion_J_per_m2": 1.25, "work_to_part_J_per_m2": 1.25, "work_to_part_before_sides_relax_J_per_m2": 3.11, "work_to_part_by_PET_MAD_J_per_m2": 0.89, "given_back_as_sides_relax_J_per_m2": {"film": 0.34, "ceramic": 1.52}, "contact_angle_degrees": 107, "metal_surface_energy_J_per_m2": 1.78, "ceramic_surface_energy_mean_of_both_faces_J_per_m2": 0.61, "first_layer_above_highest_ceramic_atom_angstrom": 1.93, "first_layer_to_nearest_ceramic_atom": {"N–F": {"least_angstrom": 2.72, "mean_angstrom": 2.79, "film_atoms": 15, "film_atoms_near_the_least": 15, "near_means_within_angstrom": 0.35}, "N–Cd": {"least_angstrom": 3.33, "mean_angstrom": 3.61, "film_atoms": 15, "film_atoms_near_the_least": 10, "near_means_within_angstrom": 0.35}, "Ti–F": {"least_angstrom": 1.91, "mean_angstrom": 2.5, "film_atoms": 15, "film_atoms_near_the_least": 9, "near_means_within_angstrom": 0.35}, "Ti–Cd": {"least_angstrom": 3.13, "mean_angstrom": 3.64, "film_atoms": 15, "film_atoms_near_the_least": 4, "near_means_within_angstrom": 0.35}}, "in_the_top_angstrom_of_a_cell_of_the_bare_face": "1 F and 1 Cd", "area_angstrom2": 124.6, "film_principal_strains": [-0.0165, -0.0537], "angle_as_laid_between_film_shortest_in_plane_bond_and_face_shortest_repeat_degrees": 12.2, "k_mesh": [4, 2, 1], "electron_barrier_with_HSE06_edges_eV": 0.13, "ceramic_HSE06_gap_on_its_mesh_eV": 5.28, "barrier_range_over_the_middle_atoms_eV": 0.9, "barrier_definition": "The bulk's HSE06 conduction edge, lined up on the electrostatic potential at the slab's middle atoms, less the slab's r²SCAN+rVV10 Fermi level. The range is the span of those atoms' line-ups. That span is between single sites of a thin, relaxed slab, and isn't the mean's error. In 173 test designs the innermost atoms alone moved the mean by at most about 0.25 eV.", "bulk_HSE06_and_r2SCAN_edges_seconds_on_16_CPUs": 9, "crystals": ["CdF₂ is indexed in Fm-3m, with a = 5.364 Å, as DFT relaxed it. It started from the Crystallography Open Database's entry 9009006, which PET-MAD relaxed first."], "structure_relaxed_by_PET_MAD": {"cell_angstrom": [[5.69, 3.285, 0.0], [-9.483, 16.425, 0.0], [0.0, 0.0, 27.863]], "elements": ["F", "F", "F", "F", "F", "F", "F", "F", "F", "F", "Cd", "Cd", "Cd", "Cd", "Cd", "Cd", "Cd", "Cd", "Cd", "Cd", "F", "F", "F", "F", "F", "F", "F", "F", "F", "F", "F", "F", "F", "F", "F", "F", "F", "F", "F", "F", "Cd", "Cd", "Cd", "Cd", "Cd", "Cd", "Cd", "Cd", "Cd", "Cd", "F", "F", "F", "F", "F", "F", "F", "F", "F", "F", "F", "F", "F", "F", "F", "F", "F", "F", "F", "F", "Cd", "Cd", "Cd", "Cd", "Cd", "Cd", "Cd", "Cd", "Cd", "Cd", "F", "F", "F", "F", "F", "F", "F", "F", "F", "F", "Ti", "Ti", "Ti", "Ti", "Ti", "Ti", "Ti", "Ti", "Ti", "Ti", "Ti", "Ti", "Ti", "Ti", "Ti", "N", "N", "N", "N", "N", "N", "N", "N", "N", "N", "N", "N", "N", "N", "N", "Ti", "Ti", "Ti", "Ti", "Ti", "Ti", "Ti", "Ti", "Ti", "Ti", "Ti", "Ti", "Ti", "Ti", "Ti", "N", "N", "N", "N", "N", "N", "N", "N", "N", "N", "N", "N", "N", "N", "N", "Ti", "Ti", "Ti", "Ti", "Ti", "Ti", "Ti", "Ti", "Ti", "Ti", "Ti", "Ti", "Ti", "Ti", "Ti", "N", "N", "N", "N", "N", "N", "N", "N", "N", "N", "N", "N", "N", "N", "N", "Ti", "Ti", "Ti", "Ti", "Ti", "Ti", "Ti", "Ti", "Ti", "Ti", "Ti", "Ti", "Ti", "Ti", "Ti", "N", "N", "N", "N", "N", "N", "N", "N", "N", "N", "N", "N", "N", "N", "N"], "positions_angstrom": [[-3.796, 15.328, 5.5], [-7.589, 15.328, 5.5], [-1.899, 12.043, 5.5], [-5.692, 12.043, 5.5], [-0.002, 8.758, 5.5], [-3.796, 8.758, 5.5], [1.894, 5.473, 5.5], [-1.899, 5.473, 5.5], [-5.692, 18.613, 5.5], [-0.002, 2.188, 5.5], [-5.692, 14.232, 6.283], [-3.796, 17.518, 6.283], [-3.796, 10.948, 6.283], [-1.899, 14.232, 6.283], [-1.899, 7.662, 6.283], [-0.002, 10.948, 6.283], [-0.002, 4.377, 6.283], [1.894, 7.662, 6.283], [-7.589, 17.518, 6.283], [3.791, 4.377, 6.283], [-1.899, 16.423, 7.06], [-5.692, 16.423, 7.06], [-0.002, 13.138, 7.06], [-3.795, 13.138, 7.06], [1.894, 9.853, 7.06], [-1.899, 9.853, 7.06], [3.791, 6.568, 7.06], [-0.002, 6.568, 7.06], [-3.795, 19.708, 7.06], [1.894, 3.282, 7.06], [-5.691, 14.234, 8.609], [-3.794, 17.519, 8.609], [-3.794, 10.949, 8.609], [-1.897, 14.234, 8.609], [-1.897, 7.664, 8.609], [-0.001, 10.949, 8.609], [-0.001, 4.379, 8.609], [1.896, 7.664, 8.609], [-7.587, 17.519, 8.609], [3.792, 4.379, 8.609], [-7.586, 13.14, 9.387], [-5.69, 16.425, 9.387], [-5.69, 9.855, 9.387], [-3.793, 13.14, 9.387], [-3.793, 6.57, 9.387], [-1.897, 9.855, 9.387], [-1.897, 3.285, 9.387], [-0.0, 6.57, 9.387], [0.0, 0.0, 9.387], [1.897, 3.285, 9.387], [-3.717, 15.401, 10.324], [-7.489, 15.215, 10.335], [-1.956, 11.968, 10.304], [-5.747, 12.082, 10.217], [-0.132, 8.702, 10.334], [-3.752, 8.722, 10.335], [1.906, 5.476, 10.283], [-1.957, 5.544, 10.27], [-5.645, 18.64, 10.204], [0.035, 2.193, 10.229], [-1.807, 16.426, 12.236], [-5.661, 16.567, 11.807], [-0.089, 13.194, 11.716], [-3.926, 13.218, 11.765], [1.554, 9.736, 12.071], [-2.068, 9.954, 12.308], [3.984, 6.631, 11.782], [0.028, 6.352, 12.062], [-3.623, 19.702, 11.744], [2.015, 3.137, 11.824], [-3.804, 15.447, 12.566], [-7.491, 15.381, 12.595], [-2.079, 12.144, 12.565], [-5.68, 12.013, 12.448], [-0.251, 8.551, 12.653], [-3.985, 8.721, 12.597], [2.086, 5.366, 12.506], [-2.062, 5.43, 12.515], [-5.502, 18.678, 12.477], [0.131, 2.168, 12.512], [-5.549, 14.96, 13.823], [-3.745, 17.689, 13.691], [-4.204, 11.22, 13.793], [-2.571, 13.972, 13.816], [-2.204, 7.474, 13.347], [-0.252, 11.968, 13.879], [0.709, 4.159, 13.831], [2.542, 7.113, 13.839], [-7.713, 17.256, 13.786], [4.018, 4.347, 13.309], [-4.459, 21.673, 16.107], [-6.07, 19.29, 16.103], [-2.028, 20.182, 15.916], [-6.837, 23.239, 15.92], [-2.816, 24.082, 15.906], [-7.544, 27.153, 16.112], [-9.213, 24.752, 16.099], [-5.17, 25.642, 16.116], [-9.934, 28.668, 15.936], [-5.904, 29.558, 16.118], [-10.727, 32.63, 16.098], [-12.332, 30.237, 15.932], [-8.289, 31.092, 15.935], [-13.158, 34.166, 15.909], [-9.12, 35.018, 15.93], [-4.062, 19.722, 15.877], [-5.696, 17.312, 15.863], [-11.138, 34.602, 15.868], [-6.469, 21.25, 15.901], [-2.418, 22.131, 15.958], [-7.189, 25.21, 15.929], [-8.863, 22.784, 15.873], [-4.825, 23.652, 15.912], [-9.573, 26.701, 15.941], [-5.532, 27.603, 15.966], [-10.31, 30.67, 15.888], [-11.956, 28.25, 15.884], [-7.904, 29.114, 15.904], [-12.754, 32.198, 15.874], [-8.698, 33.054, 15.902], [-2.402, 22.12, 18.116], [-4.029, 19.696, 18.107], [-5.682, 17.287, 18.086], [-4.805, 23.649, 18.119], [-6.467, 21.253, 18.114], [-5.54, 27.599, 18.152], [-7.193, 25.174, 18.132], [-8.828, 22.767, 18.116], [-7.955, 29.143, 18.116], [-9.588, 26.733, 18.132], [-8.694, 33.073, 18.09], [-10.34, 30.655, 18.095], [-11.987, 28.275, 18.096], [-11.123, 34.614, 18.084], [-12.771, 32.194, 18.08], [-4.427, 21.674, 18.101], [-6.063, 19.27, 18.096], [-2.015, 20.15, 18.054], [-6.821, 23.214, 18.067], [-2.784, 24.086, 18.062], [-7.565, 27.161, 18.112], [-9.211, 24.749, 18.108], [-5.168, 25.623, 18.111], [-9.965, 28.695, 18.074], [-5.921, 29.576, 18.11], [-10.731, 32.633, 18.092], [-12.367, 30.232, 18.061], [-8.318, 31.106, 18.063], [-13.142, 34.16, 18.047], [-9.094, 35.036, 18.057], [-4.412, 21.684, 20.25], [-6.055, 19.275, 20.25], [-2.009, 20.151, 20.25], [-6.814, 23.217, 20.25], [-2.768, 24.093, 20.25], [-7.573, 27.159, 20.25], [-9.216, 24.75, 20.25], [-5.17, 25.626, 20.25], [-9.975, 28.692, 20.25], [-5.929, 29.568, 20.25], [-10.734, 32.634, 20.25], [-12.377, 30.225, 20.25], [-8.331, 31.101, 20.25], [-13.136, 34.167, 20.25], [-9.09, 35.043, 20.25], [-4.032, 19.713, 20.25], [-5.676, 17.304, 20.25], [-11.113, 34.605, 20.25], [-6.435, 21.246, 20.25], [-2.389, 22.122, 20.25], [-7.193, 25.188, 20.25], [-8.837, 22.779, 20.25], [-4.791, 23.655, 20.25], [-9.596, 26.721, 20.25], [-5.55, 27.597, 20.25], [-10.354, 30.663, 20.25], [-11.998, 28.254, 20.25], [-7.952, 29.13, 20.25], [-12.757, 32.196, 20.25], [-8.711, 33.072, 20.25], [-2.389, 22.122, 22.363], [-4.032, 19.713, 22.363], [-5.676, 17.304, 22.363], [-4.791, 23.655, 22.363], [-6.435, 21.246, 22.363], [-5.55, 27.597, 22.363], [-7.193, 25.188, 22.363], [-8.837, 22.779, 22.363], [-7.952, 29.13, 22.363], [-9.596, 26.721, 22.363], [-8.711, 33.072, 22.363], [-10.354, 30.663, 22.363], [-11.998, 28.254, 22.363], [-11.113, 34.605, 22.363], [-12.757, 32.196, 22.363], [-4.412, 21.684, 22.363], [-6.055, 19.275, 22.363], [-2.009, 20.151, 22.363], [-6.814, 23.217, 22.363], [-2.768, 24.093, 22.363], [-7.573, 27.159, 22.363], [-9.216, 24.75, 22.363], [-5.17, 25.626, 22.363], [-9.975, 28.692, 22.363], [-5.929, 29.568, 22.363], [-10.734, 32.634, 22.363], [-12.377, 30.225, 22.363], [-8.331, 31.101, 22.363], [-13.136, 34.167, 22.363], [-9.09, 35.043, 22.363]]}, "structure_relaxed_by_DFT": {"cell_angstrom": [[5.69, 3.285, 0.0], [-9.483, 16.425, 0.0], [0.0, 0.0, 27.863]], "elements": ["F", "F", "F", "F", "F", "F", "F", "F", "F", "F", "Cd", "Cd", "Cd", "Cd", "Cd", "Cd", "Cd", "Cd", "Cd", "Cd", "F", "F", "F", "F", "F", "F", "F", "F", "F", "F", "F", "F", "F", "F", "F", "F", "F", "F", "F", "F", "Cd", "Cd", "Cd", "Cd", "Cd", "Cd", "Cd", "Cd", "Cd", "Cd", "F", "F", "F", "F", "F", "F", "F", "F", "F", "F", "F", "F", "F", "F", "F", "F", "F", "F", "F", "F", "Cd", "Cd", "Cd", "Cd", "Cd", "Cd", "Cd", "Cd", "Cd", "Cd", "F", "F", "F", "F", "F", "F", "F", "F", "F", "F", "Ti", "Ti", "Ti", "Ti", "Ti", "Ti", "Ti", "Ti", "Ti", "Ti", "Ti", "Ti", "Ti", "Ti", "Ti", "N", "N", "N", "N", "N", "N", "N", "N", "N", "N", "N", "N", "N", "N", "N", "Ti", "Ti", "Ti", "Ti", "Ti", "Ti", "Ti", "Ti", "Ti", "Ti", "Ti", "Ti", "Ti", "Ti", "Ti", "N", "N", "N", "N", "N", "N", "N", "N", "N", "N", "N", "N", "N", "N", "N", "Ti", "Ti", "Ti", "Ti", "Ti", "Ti", "Ti", "Ti", "Ti", "Ti", "Ti", "Ti", "Ti", "Ti", "Ti", "N", "N", "N", "N", "N", "N", "N", "N", "N", "N", "N", "N", "N", "N", "N", "Ti", "Ti", "Ti", "Ti", "Ti", "Ti", "Ti", "Ti", "Ti", "Ti", "Ti", "Ti", "Ti", "Ti", "Ti", "N", "N", "N", "N", "N", "N", "N", "N", "N", "N", "N", "N", "N", "N", "N"], "positions_angstrom": [[-3.796, 15.328, 5.5], [-7.589, 15.328, 5.5], [-1.899, 12.043, 5.5], [-5.692, 12.043, 5.5], [-0.002, 8.758, 5.5], [-3.796, 8.758, 5.5], [1.894, 5.473, 5.5], [-1.899, 5.473, 5.5], [-5.692, 18.613, 5.5], [-0.002, 2.188, 5.5], [-5.692, 14.232, 6.283], [-3.796, 17.518, 6.283], [-3.796, 10.948, 6.283], [-1.899, 14.232, 6.283], [-1.899, 7.662, 6.283], [-0.002, 10.948, 6.283], [-0.002, 4.377, 6.283], [1.894, 7.662, 6.283], [-7.589, 17.518, 6.283], [3.791, 4.377, 6.283], [-1.899, 16.423, 7.06], [-5.692, 16.423, 7.06], [-0.002, 13.138, 7.06], [-3.795, 13.138, 7.06], [1.894, 9.853, 7.06], [-1.899, 9.853, 7.06], [3.791, 6.568, 7.06], [-0.002, 6.568, 7.06], [-3.795, 19.708, 7.06], [1.894, 3.282, 7.06], [-5.691, 14.234, 8.609], [-3.794, 17.519, 8.609], [-3.794, 10.949, 8.609], [-1.897, 14.234, 8.609], [-1.897, 7.664, 8.609], [-0.001, 10.949, 8.609], [-0.001, 4.379, 8.609], [1.896, 7.664, 8.609], [-7.587, 17.519, 8.609], [3.792, 4.379, 8.609], [-7.586, 13.14, 9.387], [-5.69, 16.425, 9.387], [-5.69, 9.855, 9.387], [-3.793, 13.14, 9.387], [-3.793, 6.57, 9.387], [-1.897, 9.855, 9.387], [-1.897, 3.285, 9.387], [0.0, 6.57, 9.387], [0.0, 0.0, 9.387], [1.897, 3.285, 9.387], [-3.827, 15.293, 10.145], [-7.51, 15.368, 10.169], [-1.926, 11.981, 10.209], [-5.736, 12.075, 10.171], [-0.114, 8.746, 10.261], [-3.809, 8.838, 10.173], [1.99, 5.404, 10.14], [-1.888, 5.502, 10.221], [-5.628, 18.64, 10.172], [0.044, 2.175, 10.175], [-2.201, 16.599, 11.641], [-5.613, 16.532, 11.754], [-0.216, 13.282, 11.717], [-3.924, 13.134, 11.721], [1.807, 9.926, 11.671], [-2.091, 9.881, 12.065], [3.994, 6.598, 11.748], [0.279, 6.42, 11.74], [-3.578, 19.692, 11.746], [2.046, 3.083, 11.789], [-3.728, 15.294, 12.436], [-7.398, 15.271, 12.535], [-2.111, 12.05, 12.487], [-5.958, 12.249, 12.801], [0.052, 8.596, 12.767], [-4.099, 8.901, 12.407], [2.163, 5.345, 12.377], [-1.84, 5.67, 12.661], [-5.444, 18.628, 12.465], [0.118, 2.177, 12.482], [-5.357, 15.187, 13.869], [-3.692, 17.713, 13.735], [-4.038, 11.045, 13.754], [-2.693, 13.784, 13.849], [-3.53, 7.536, 13.955], [-0.359, 12.004, 13.886], [0.914, 4.147, 13.836], [2.608, 6.855, 13.896], [-7.63, 17.12, 13.791], [4.083, 4.273, 13.4], [-4.37, 21.631, 16.0], [-5.99, 19.242, 16.005], [-1.948, 20.122, 15.827], [-6.765, 23.168, 15.819], [-2.717, 24.033, 15.818], [-7.483, 27.106, 15.857], [-9.164, 24.705, 15.873], [-5.096, 25.574, 15.915], [-9.875, 28.63, 15.864], [-5.832, 29.513, 16.018], [-10.634, 32.577, 15.864], [-12.282, 30.172, 15.852], [-8.216, 31.039, 15.775], [-13.068, 34.127, 15.793], [-9.016, 35.002, 15.86], [-3.971, 19.673, 15.877], [-5.607, 17.272, 15.873], [-11.046, 34.562, 15.839], [-6.39, 21.2, 15.921], [-2.33, 22.08, 15.923], [-7.13, 25.143, 15.927], [-8.781, 22.725, 15.89], [-4.741, 23.596, 15.884], [-9.506, 26.664, 15.938], [-5.467, 27.55, 15.918], [-10.243, 30.607, 15.878], [-11.896, 28.195, 15.893], [-7.856, 29.078, 15.958], [-12.671, 32.151, 15.854], [-8.611, 33.011, 15.886], [-2.319, 22.072, 18.028], [-3.943, 19.652, 18.017], [-5.599, 17.243, 18.009], [-4.722, 23.612, 18.023], [-6.381, 21.207, 18.044], [-5.469, 27.538, 18.04], [-7.121, 25.132, 18.038], [-8.759, 22.727, 18.035], [-7.879, 29.086, 18.048], [-9.501, 26.676, 18.043], [-8.628, 33.026, 17.996], [-10.263, 30.621, 18.003], [-11.916, 28.22, 18.025], [-11.034, 34.556, 17.988], [-12.672, 32.15, 17.985], [-4.345, 21.63, 18.038], [-5.978, 19.226, 18.034], [-1.93, 20.104, 18.001], [-6.741, 23.172, 18.014], [-2.705, 24.04, 18.009], [-7.488, 27.11, 18.028], [-9.141, 24.7, 18.013], [-5.096, 25.575, 18.012], [-9.895, 28.646, 18.026], [-5.844, 29.522, 18.044], [-10.649, 32.587, 17.993], [-12.29, 30.185, 18.009], [-8.244, 31.057, 17.99], [-13.057, 34.114, 17.988], [-9.009, 34.99, 18.01], [-4.331, 21.636, 20.191], [-5.974, 19.227, 20.191], [-1.928, 20.103, 20.191], [-6.733, 23.169, 20.191], [-2.687, 24.045, 20.191], [-7.492, 27.111, 20.191], [-9.136, 24.702, 20.191], [-5.089, 25.578, 20.191], [-9.894, 28.644, 20.191], [-5.848, 29.52, 20.191], [-10.653, 32.586, 20.191], [-12.296, 30.177, 20.191], [-8.25, 31.053, 20.191], [-13.055, 34.119, 20.191], [-9.009, 34.995, 20.191], [-3.952, 19.665, 20.191], [-5.595, 17.256, 20.191], [-11.032, 34.557, 20.191], [-6.354, 21.198, 20.191], [-2.308, 22.074, 20.191], [-7.112, 25.14, 20.191], [-8.756, 22.731, 20.191], [-4.71, 23.607, 20.191], [-9.515, 26.673, 20.191], [-5.469, 27.549, 20.191], [-10.274, 30.615, 20.191], [-11.917, 28.206, 20.191], [-7.871, 29.082, 20.191], [-12.676, 32.148, 20.191], [-8.63, 33.024, 20.191], [-2.308, 22.074, 22.304], [-3.952, 19.665, 22.304], [-5.595, 17.256, 22.304], [-4.71, 23.607, 22.304], [-6.354, 21.198, 22.304], [-5.469, 27.549, 22.304], [-7.112, 25.14, 22.304], [-8.756, 22.731, 22.304], [-7.871, 29.082, 22.304], [-9.515, 26.673, 22.304], [-8.63, 33.024, 22.304], [-10.274, 30.615, 22.304], [-11.917, 28.206, 22.304], [-11.032, 34.557, 22.304], [-12.676, 32.148, 22.304], [-4.331, 21.636, 22.304], [-5.974, 19.227, 22.304], [-1.928, 20.103, 22.304], [-6.733, 23.169, 22.304], [-2.687, 24.045, 22.304], [-7.492, 27.111, 22.304], [-9.136, 24.702, 22.304], [-5.089, 25.578, 22.304], [-9.894, 28.644, 22.304], [-5.848, 29.52, 22.304], [-10.653, 32.586, 22.304], [-12.296, 30.177, 22.304], [-8.25, 31.053, 22.304], [-13.055, 34.119, 22.304], [-9.009, 34.995, 22.304]]}, "notes_on_the_results": {"warnings": ["The ceramic's top, from which the height is taken, is at its highest F, and 0.68 Å above the bare face's. Of the atoms in its outer 1 Å, 10 of 10 F have risen by 0.12 to 0.68 Å, 3 of 10 Cd have risen by 0.17 to 0.31 Å and 1 of 10 Cd has sunk by 0.11 Å. The rest have kept their heights within 0.1 Å."]}, "run_times": ["search of a film's placings with PET-MAD (210 atoms): 270 s on 16 vCPUs (AMD EPYC).", "r²SCAN+rVV10 relaxation of a slab, 7 runs (90 to 210 atoms): 67 to 4,811 s each on 16 vCPUs (AMD EPYC, Intel Xeon).", "r²SCAN+rVV10 levels of a slab (210 atoms): 368 s on 16 vCPUs (Intel Xeon)."]}